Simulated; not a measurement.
{"formula": "SnSb3", "space_group": "Pmm2", "property": "relaxed structure and formation energy", "method": {"name": "r²SCAN+rVV10", "program": "dft"}, "notes": ["A learned potential took the relaxation's first steps, and DFT finished it. No distortion of lower symmetry was looked for, except any that an order of spins or orbitals brings, so the crystal may be unstable against one.", "The values with spin–orbit coupling rest on a further run, with no atom moved. All the others leave it out.", "The hull is built from a list of measured and predicted phases of these elements, in the same method. Most of those were relaxed by a learned potential and then loosely by DFT, which in a few left the potential's cell as it was.", "The states at the Fermi level are averaged over about 0.1 eV.", "A label such as Sb1 counts that element's sites, in the structure's order.", "The formation energy is relative to grey Sn and rhombohedral Sb."], "structure": {"cell": {"a": 4.28, "b": 6.096, "c": 4.503}, "sites": [["Sn", "1a", 0, 0, 0], ["Sb", "1b", 0, 0.5, 0.0677], ["Sb", "1c", 0.5, 0, 0.5487], ["Sb", "1d", 0.5, 0.5, 0.5042]], "relaxed_in": "r²SCAN+rVV10", "before_relaxation": {"source": "a calculated one from the Alexandria database", "space_group": "Pmm2", "cell": {"a": 4.382, "b": 6.049, "c": 4.724}, "sites": [["Sn", "1a", 0, 0, 0], ["Sb", "1b", 0, 0.5, 0.1058], ["Sb", "1c", 0.5, 0, 0.5812], ["Sb", "1d", 0.5, 0.5, 0.5214]]}}, "values": {"formation_energy_eV_per_atom": 0.015, "energy_above_hull_meV_per_atom": 22, "cohesive_energy_eV_per_atom": 2.95, "band_gap_eV": 0.0, "states_at_fermi_level_per_eV_per_atom": 0.44, "unenhanced_sommerfeld_coefficient_mJ_per_K2_per_mol_of_atoms": 1.03, "density_g_per_cm3": 6.84, "volume_Å3_per_atom": 29.37, "magnetic_order": "none", "formation_energy_with_spin_orbit_eV_per_atom": 0.017, "band_gap_with_spin_orbit_eV": 0.0, "states_at_fermi_level_with_spin_orbit_per_eV_per_atom": 0.44, "dimensions_of_bonding": 3, "is_polar": true, "nearest_neighbours_Å": {"Sb–Sb": 2.91, "Sn–Sb": 2.95}, "neighbours": {"Sn": "6 Sb (2 at 2.95, 2 at 3.06 and 2 at 3.27 Å) [octahedron, uneven bonds, angles 82 to 94°]", "Sb1": "4 Sb (2 at 2.91 and 2 at 3.32 Å) and 2 Sn at 3.06 Å", "Sb2": "4 Sn (2 at 2.95 and 2 at 3.27 Å) and 2 Sb at 3.05 Å", "Sb3": "6 Sb (2 at 2.91, 2 at 3.05 and 2 at 3.32 Å) [octahedron, uneven bonds, angles 80 to 95°]"}, "lowest_mixture_of_other_formulas": [{"formula": "SnSb", "space_group": "C2/m", "share_of_atoms": 0.5, "formation_energy_eV_per_atom": -0.014, "structure_is_by_analogy": true}, {"formula": "Sb", "share_of_atoms": 0.5}], "energy_above_that_mixture_meV_per_atom": 22}, "notes_on_the_results": {"notes": ["Another structure of this formula, one built by analogy with a form of SnP₃, in space group R-3m, lies 17 meV per atom below the crystal. That structure has a formation energy of −0.002 eV per atom and 29.6 Å³ per atom, and is listed with 8 atoms in its primitive cell. On its own mesh of k-points, that structure's gap is zero in r²SCAN+rVV10.", "No moments survive from a start with parallel spins."], "on_the_method": {"known_error": "On compounds with a large volume per atom in our tests, it missed measured formation enthalpies by 0.06 eV per atom and volumes by 1.7% on average. Its competing phases and elements may have used any of our builds. Put on one zero, their energies agreed within 0.13 meV per atom in nine of ten, but about one magnetic run in fifty ended in another state."}}, "run_times": {"relaxation_and_ground_state": ["The learned potential PET-MAD, first guess at the structure, which DFT may not use (4 atoms): 7 s on 4 vCPUs (AMD EPYC).", "r²SCAN+rVV10 single point, 3 runs (4 atoms): from 8 s (72 k-points, spin-polarised) to 13 s (280 k-points, spin-polarised, light settings) on 4 vCPUs, summing to 30 s.", "r²SCAN+rVV10 relaxation (4 atoms, 288 k-points, 8 steps): 23 s on 4 vCPUs (AMD EPYC).", "r²SCAN+rVV10 relaxation (4 atoms, 1,760 k-points, 9 steps): 27 s on 16 vCPUs (AMD EPYC).", "r²SCAN+rVV10 single point with band energies (4 atoms, 392 k-points, bands at 320 k-points): 8 s on 16 vCPUs (AMD EPYC).", "r²SCAN+rVV10 single point with density of states (4 atoms, 1,372 k-points): 13 s on 16 vCPUs (AMD EPYC).", "r²SCAN+rVV10+SOC single point with density of states (4 atoms, 1,372 k-points): 25 s on 16 vCPUs (AMD EPYC).", "Together these used 23 vCPU-minutes."]}}